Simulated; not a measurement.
{"formula": "SnP", "space_group": "Fm-3m", "property": "Mössbauer parameters", "of": {"nucleus": "119Sn"}, "method": {"name": "r²SCAN", "program": "dft", "known_error": "In our tests its isomer shifts missed 27 measured ones by 0.12 mm/s on average, and its splittings were typically a quarter off, and too large for tin(II)."}, "notes": ["The parameters are for atoms at rest. Velocities are for the γ ray of 23.87 keV.", "The isomer shift is against CaSnO₃ or SnO₂, from the density at the nucleus by a straight line that is fitted to the measured shifts of 27 sites. How well it ranks similar crystals hasn't been tested.", "The values leave out spin–orbit coupling.", "The remaining notes are on the crystal's structure and ground state.", "A real form can lie above another if it is made at high pressure or temperature. DFT can also misrank two forms, as r²SCAN puts rutile above anatase, and hcp Co above bcc."], "caution": "The crystal's structure or ground state is in some doubt; see the notes after the results.", "structure": {"cell": {"a": 5.552}, "sites": [["Sn", "4a", 0, 0, 0], ["P", "4b", 0.5, 0.5, 0.5]], "relaxed_in": "r²SCAN", "starting_structure": "a calculated one from the Materials Project"}, "values": {"sites": {"Sn": {"isomer_shift_mm_per_s": 2.42, "quadrupole_splitting_mm_per_s": 0}}}, "ground_state": {"method": "r²SCAN", "program": "dft", "energy_above_hull_meV_per_atom": 56, "magnetic_order": "none"}, "notes_on_the_results": {"notes": ["By Löwdin's projections, Sn's valence shell holds 1.53 s and 2.08 p electrons. These counts move charge from anions to cations, so they compare only between sites with like neighbours, and to about 0.03 electron. In a few test crystals an s electron was worth about +3.6 mm/s of shift, and a p electron −0.4.", "The remaining notes are on the crystal's structure and ground state.", "The crystal lies 56 meV per atom above another structure of this formula, one from our own calculations in space group P-3."]}, "run_times": {"this_property": ["r²SCAN single point with electric field gradients, 2 runs (2 atoms): 4 s (21×21×21 k-mesh) and 7 s (29×29×29 k-mesh) on 4 vCPUs (AMD EPYC).", "r²SCAN single point (2 atoms, 17×17×17 k-mesh): 5 s on 4 vCPUs (AMD EPYC).", "Together these used 64 vCPU-seconds."]}}